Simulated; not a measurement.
{"formula": "SrGaTaO5", "space_group": "C2/c", "property": "point defect", "of": {"defect": "Ga vacancy"}, "method": {"name": "HSE06 supercell at one k-point, with the atoms held where r²SCAN left them after a search in PBEsol, and corrected for its size", "program": "VASP 6.6.1, with our DFT code for the band gap and the permittivities, and pydefect 0.10.1 for the correction", "known_error": "This sort of defect wasn't checked systematically, but donors' levels deeper than 0.1 eV were 0.3 eV from measured ones on average, and anion vacancies' 0.5 eV; it binds localised holes less deeply than our study in r²SCAN, by up to 2 eV in the widest gaps."}, "notes": ["Charges from +3 to −3 were calculated, in a supercell of 80 atoms whose images lie 10.5 Å apart. There, at one mean-value k-point, away from Γ, VASP relaxed 54 defect structures with PBEsol, and then, with r²SCAN, the best at each charge that the defect held. A relaxation stops, often at its first step in the second functional, once it is predicted to gain under 4 meV more in the first or 8 meV in the second, and that gain is counted. One that runs out of steps may have up to 50 meV left. The size correction (after Kumagai and Oba) uses a static permittivity of 13 to 38 by axis.", "At a charge of −1 or above, the vacancy's holes can bond the anions around it in many ways. So further starting structures brought those anions together, or moved one towards the empty site. The most promising new structures, if any, were also relaxed in r²SCAN, and count where it finds them clearly lower. A still lower one isn't ruled out.", "Only the nearest neighbours are listed, so longer bonds may be left out.", "In such a compound of Ta, HSE06's gap may be too wide as well as too narrow, and the levels' depths err with it.", "The remaining notes are on the crystal's structure and ground state.", "In a wide-gap oxide of Ti, V, Nb, Ta, Mo or W, the gap in r²SCAN is typically 0 to 15% below the measured edge of absorption, by our tests."], "caution": "Some of these results are doubtful; see the notes after them.", "values": {"host_band_gap_eV": 5.22, "stable_charges": [3, 2, 0, -3], "further_charges_may_be_stable": true, "transition_levels": [{"charges": "+3/+2", "above_valence_band_eV": 1.57, "below_conduction_band_eV": 3.65}, {"charges": "+2/0", "above_valence_band_eV": 1.81, "below_conduction_band_eV": 3.41}, {"charges": "0/-3", "above_valence_band_eV": 1.87, "below_conduction_band_eV": 3.36}]}, "structure": {"cell": {"a": 6.912, "b": 9.239, "c": 7.482, "beta": 113.98}, "sites": [["Sr", "4e", 0, 0.3301, 0.25], ["Ga", "4e", 0, 0.6864, 0.25], ["Ta", "4a", 0, 0, 0], ["O", "4e", 0, 0.062, 0.25], ["O", "8f", 0.0961, 0.2008, 0.5999], ["O", "8f", 0.2003, 0.4402, 0.9129]], "relaxed_in": "r²SCAN", "starting_structure": "a calculated one from the Alexandria database"}, "ground_state": {"method": "r²SCAN", "program": "our DFT code", "energy_above_hull_meV_per_atom": 0, "magnetic_order": "none"}, "notes_on_the_results": {"notes": ["VASP then ran HSE06 on eight of the defect's structures and on the perfect cell, with the atoms held. Those are the states that were stable in r²SCAN or might become so, and the hybrid hasn't tested any other charge. The valence-band top is the perfect cell's highest level, moved by r²SCAN's step from its k-point to the true top, and the gap of 5.2 eV is HSE06's by our DFT code. These values leave out spin–orbit coupling, which narrows the ground state's gap by 0.05 eV.", "As the Fermi level rises through the gap, the defect's charge goes from +3 to +2, then 0, then −3. (+3/+2) lies 1.57 eV above the valence-band top and 3.65 eV below the conduction-band bottom. (+2/0) lies 1.81 eV above the valence-band top and 3.41 eV below the conduction-band bottom. It takes more than one electron at once (negative U), and there the charge +1 lies 0.10 eV higher. (0/−3) lies 1.87 eV above the valence-band top and 3.36 eV below the conduction-band bottom. It takes more than one electron at once (negative U), and there the charge −1 lies 0.06 eV higher and −2 lies 0.19 eV higher.", "Counting from the valence-band top, the study from r²SCAN's energies, in the same gap, has (+3/+2) at 1.32 eV; (+2/+1) at 1.78 eV; (+1/−2) at 1.78 eV; (−2/−3) at 1.80 eV. That study's energy at a charge of −2 isn't plain r²SCAN's, whose self-interaction tends to spread a carrier. The trapped hole's energy is taken from its orbital, as calculated in the same structure without that carrier.", "At a charge of −3, its 4 nearest O (at first 1.84 Å away) move by 0.1 to 0.3 Å outwards. At a charge of 0, with one unpaired electron and 91% of the atoms' spin on two O, one O atom nearby moves 2.9 Å, into the empty site, and then has 1 O at 1.34 Å. At a charge of +2, with one unpaired electron and 78% of the atoms' spin on two O, one O atom nearby moves 2.1 Å, into the empty site, and then has 2 O at 1.38 Å. At a charge of +3, one O atom nearby moves 1.6 Å, into the empty site, and then has 2 O at 1.42 to 1.45 Å, while one other O atom moves 1.6 Å towards the site, and 4 atoms have between them formed 3 O–O bonds of 1.42 to 1.45 Å.", "At a charge of +2, HSE06 leaves a force of 2.1 eV/Å, net of any in the perfect cell, on an atom, so that state might gain up to some tenths of an eV by relaxing. With self-interaction taken out, the study in r²SCAN traps a hole 1.80 eV from the valence-band top, at a charge of −2. Methods can differ by half an eV or more on such a carrier, even on one structure.", "In r²SCAN another spin lay about as low at a charge of +1. The hybrid wasn't run with that spin, so such a charge may be more stable than it seems here."]}, "run_times": {"this_property": ["Our DFT code, r²SCAN single point (16 atoms, 45 k-points): 3 s on 4 vCPUs (AMD EPYC 9R05).", "Our DFT code, HSE06 single point with band energies (16 atoms, 24 k-points, bands at 1 k-point): 41 s on 16 vCPUs (AMD EPYC).", "Our DFT code, r²SCAN single point with band energies (16 atoms, 100 k-points, bands at 4 k-points): 12 s on 4 vCPUs (Intel Xeon 6975P-C).", "Our DFT code, r²SCAN DFPT Γ-point phonons, permittivity and Born charges with their ground state (16 atoms, 45 k-points, further k-points of its own for the field's response): 27 s on 16 vCPUs (AMD EPYC).", "pydefect, finite-size charge corrections, 73 runs: 2 to 4 s each on 4 vCPUs, summing to 3.1 min.", "Its runs, timed or not, include those on the perfect crystal, and the semilocal search for the defect's structures."]}}